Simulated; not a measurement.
{"formula": "TlNpTiO6", "space_group": "P312", "property": "refractive index and optical absorption", "method": {"name": "r²SCAN with spin–orbit coupling, by independent particles, with the shift that would give HSE06's gap without the coupling, and without excitons, local fields or phonons", "program": "dft", "known_error": "In our tests it missed 15 measured gaps of compounds of Tl, Pb or Bi by 0.4 eV on average, mostly too low, and eight refractive indices were 4% too high."}, "notes": ["Each transition is smeared by 0.1 eV, which limits how well an onset is placed.", "The remaining notes are on the crystal's structure and ground state.", "The ground state's two gaps alone don't show whether spin–orbit coupling has inverted the bands.", "Where empty 5f levels set the gap, that in r²SCAN can be far narrower than a hybrid functional's, and we haven't tested it against measurement.", "With spin–orbit coupling a gap in r²SCAN is usually too narrow, unless the bands are inverted, so it needn't be nearer the real one than the gap without."], "caution": "Some of these results are doubtful; see the notes after them.", "structure": {"cell": {"a": 5.394, "c": 5.994}, "sites": [["Tl", "1a", 0, 0, 0], ["Np", "1d", "1/3", "2/3", 0.5], ["Ti", "1f", "2/3", "1/3", 0.5], ["O", "6l", 0.3902, 0.0062, 0.3206]], "relaxed_in": "r²SCAN", "starting_structure": "a calculated one from the Alexandria database"}, "values": {"refractive_index_at_long_wavelengths": 2.24, "electronic_permittivity": 5.03, "refractive_index_at_589_nm": 2.53, "refractive_index_at_589_nm_by_polarisation": {"across c": 2.56, "along c": 2.45}, "birefringence_at_long_wavelengths": 0.181, "birefringence_at_589_nm": 0.111, "abbe_number": null, "onset_of_direct_absorption_at_1_per_μm_eV": 2.1, "onset_above_band_gap_eV": 0.15, "onset_of_direct_absorption_at_10_per_μm_eV": 3.15, "direct_absorption_at_589_nm_per_μm": 1.1, "efficiency_of_an_ideal_solar_cell_0.5_μm_thick_by_direct_absorption_percent": 19.4}, "ground_state": {"method": "r²SCAN", "program": "dft", "energy_above_hull_meV_per_atom": 112, "magnetic_order": "none"}, "notes_on_the_results": {"notes": ["Every transition is moved up by 1.24 eV, which without the coupling would make the least direct gap 2.34 eV, as in HSE06. The coupling narrows r²SCAN's least direct gap by 0.34 eV, to 0.77 eV, which the shift makes 2.00 eV. It narrows r²SCAN's band gap by 0.34 eV, and the same change turns the 2.29 eV in HSE06 into 1.95 eV.", "The absorption at 589 nm is rough: near that height above the edge, a sum on this k-mesh without the coupling is up to 40% off the converged absorption. The absorption that is given below without the coupling is the converged one.", "The polarisations' onsets lie close together: their spread, from where one reaches 1 per μm to where all do, is 0.02 eV.", "Up to 9 eV, the mean ε₂, smoothed by 0.1 eV, has 5 peaks, of which the lowest in energy and the most prominent are 1.3 at 2.4 eV, 5.0 at 4.9 eV, 5.2 at 5.9 eV and 4.6 at 7.0 eV.", "Light of 589 nm lies above the direct gap, so the index there is the real part of a complex one, which we haven't tested and which can change fast with the wavelength. The mean index doesn't rise from 656 nm to 486, where it is 2.41 and 2.31, so it has no Abbe number.", "Sunlight (AM1.5G) offers 15.7 mA/cm² above the band gap of 1.95 eV, of which a film 500 nm thick on a mirror, with no reflection at its front, absorbs 12.8 by direct transitions. With only the radiative loss of a perfect absorber with that gap, a film's efficiency would be 19.4%. That is as uncertain as the absorption near the edge.", "Without the coupling, by the same functional and shift, absorption would reach 1 per μm at 2.34 eV, which is 0.05 eV above its band gap of 2.29 eV; the index at 589 nm would be 2.43; a film's efficiency would be 14.2%.", "With an empty 5f shell, the real absorption can begin far under HSE06's gap. UO₃'s begins about 1 eV under it (Wei et al., Chem. Sci. 16, 6744, 2025), and uranyl salts absorb from 2.5 eV (Skrodzki et al., Sci. Rep. 8, 11629, 2018), though our HSE06 gives UO₂F₂ a gap of 5.0 eV. The shift exceeds the unshifted direct gap with the coupling, so the strength of the absorption near the edge is uncertain. r²SCAN misplaces the f levels of Np, so the transitions from or to them are unreliable."]}, "run_times": {"this_property": ["r²SCAN single point, 2 runs (9 atoms): 12 s (81 k-points) and 26 s (7×7×7 k-mesh) on 4 vCPUs (Intel Xeon).", "HSE06 single point with band energies (9 atoms, 5×5×5 k-mesh, bands at 5 k-points): 69 s on 16 vCPUs (Intel Xeon).", "r²SCAN+SOC single point with band energies (9 atoms, 81 k-points, with a search for the band edges over many further k-points): 41 s on 16 vCPUs (Intel Xeon).", "r²SCAN+SOC single point with independent-particle optics (9 atoms, 192 k-points, 12,288-point k-mesh for the optics, 98 empty bands): 23 min on 32 vCPUs (Intel Xeon).", "r²SCAN single point with independent-particle optics (9 atoms, 192 k-points, 12,288-point k-mesh for the optics, 49 empty bands): 6.4 min on 16 vCPUs (Intel Xeon).", "r²SCAN single point with independent-particle optics (9 atoms, 150 k-points, 49 empty bands, k·p interpolation between the k-points): 21 min on 4 vCPUs (Intel Xeon).", "Together these used 16 vCPU-hours."]}}